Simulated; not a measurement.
{"formula": "La4Zn2GaAl", "space_group": "R-3m", "property": "electric field gradients and quadrupole couplings", "method": {"name": "r²SCAN", "program": "dft", "known_error": "In our tests on 74 crystals, 83 quadrupole couplings of various elements lay typically 10% from the measured ones, and within 25% four times in five, though small ones can be far off."}, "notes": ["The gradients are for atoms at rest. Vzz is the tensor's principal value of largest size. A coupling is the size of eQVzz/h, for the isotope's tabulated quadrupole moment Q (Stone, IAEA, INDC(NDS)-0833, 2021). A site's number counts its element's sites in the structure's order."], "caution": "Some of these results are doubtful; see the notes after them.", "structure": {"cell": {"a": 5.343, "c": 26.202}, "sites": [["La", "6c", 0, 0, 0.1233], ["La", "6c", 0, 0, 0.3734], ["Zn", "6c", 0, 0, 0.246], ["Ga", "3a", 0, 0, 0], ["Al", "3b", 0, 0, 0.5]], "relaxed_in": "r²SCAN", "starting_structure": "a calculated one from the Alexandria database"}, "values": {"sites": {"La1": {"Vzz_1e21_V_per_m2": -0.11, "asymmetry": 0.0, "isotope": "139La", "quadrupole_coupling_size_MHz": 0.567, "highest_NQR_line_MHz": 0.121}, "La2": {"Vzz_1e21_V_per_m2": -0.12, "asymmetry": 0.0, "isotope": "139La", "quadrupole_coupling_size_MHz": 0.581, "highest_NQR_line_MHz": 0.125}, "Zn": {"Vzz_1e21_V_per_m2": 0.0}, "Ga": {"Vzz_1e21_V_per_m2": 0.21, "asymmetry": 0.0, "isotope": "69Ga", "quadrupole_coupling_size_MHz": 0.879, "highest_NQR_line_MHz": 0.439}, "Al": {"Vzz_1e21_V_per_m2": -0.09, "asymmetry": 0.0, "Vzz_axis": "along c (towards a neighbouring La)", "isotope": "27Al", "quadrupole_coupling_size_MHz": 0.306, "highest_NQR_line_MHz": 0.092}}}, "ground_state": {"method": "r²SCAN", "program": "dft", "energy_above_hull_meV_per_atom": 32, "magnetic_order": "none"}, "notes_on_the_results": {"notes": ["By Löwdin's projections, Al's p orbital along the axis of Vzz holds 0.81 electrons, and the two across it 0.81 each on average. These counts move charge from anions to cations, so they compare only between sites with like neighbours, and to about 0.03 electron. In our tests an imbalance of under 0.2 electron followed the gradient poorly.", "At Zn, Vzz is under 0.005 in size, and is counted as zero.", "At La1, La2 and Ga, a coarser mesh of k-points may change the gradient by up to a quarter, or by 0.04 × 10²¹ V/m² where it is small."]}, "run_times": {"this_property": ["r²SCAN single point with electric field gradients (8 atoms, 2,048 k-points): 19 s on 16 vCPUs (AMD EPYC).", "r²SCAN single point with electric field gradients (8 atoms, 864 k-points): 36 s on 4 vCPUs (AMD EPYC).", "r²SCAN single point (8 atoms, 500 k-points): 32 s on 4 vCPUs (AMD EPYC).", "Together these used 9.6 vCPU-minutes."]}}